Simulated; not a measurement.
{"formula": "Li2Ca5F12", "space_group": "C2/m", "property": "relaxed structure and formation energy", "method": {"name": "r²SCAN", "program": "dft", "known_error": "On oxides and halides in our tests, it missed measured formation enthalpies by 0.07 eV per atom and volumes by 1% on average. Its competing phases and elements may have used any of our builds. Put on one zero, their energies agreed within 0.13 meV per atom in nine of ten, but about one magnetic run in fifty ended in another state."}, "notes": ["A learned potential took the relaxation's first steps, and DFT finished it. No distortion of lower symmetry was looked for, except any that an order of spins or orbitals brings, so the crystal may be unstable against one.", "The hull is built from a list of measured and predicted phases of these elements, in the same method. Most of those were relaxed by a learned potential and then loosely by DFT, which in a few left the potential's cell as it was.", "A label such as Ca1 counts that element's sites, in the structure's order.", "The formation energy is relative to bcc Li, fcc Ca and F₂ molecules.", "Our list of phases has no other structure of this formula, so none was compared.", "The gap of a halide in r²SCAN is typically 25 to 35% too narrow, by our tests."], "structure": {"cell": {"a": 12.349, "b": 5.795, "c": 7.285, "beta": 107.12}, "sites": [["Li", "4g", 0, 0.2189, 0], ["Ca", "2c", 0, 0, 0.5], ["Ca", "4i", 0.3131, 0, 0.154], ["Ca", "4i", 0.3177, 0, 0.6587], ["F", "4i", 0.0029, 0, 0.8026], ["F", "4i", 0.4983, 0, 0.2005], ["F", "8j", 0.1559, 0.2496, 0.5734], ["F", "8j", 0.1701, 0.263, 0.0907]], "relaxed_in": "r²SCAN", "before_relaxation": {"source": "a calculated one from the Alexandria database", "space_group": "C2/m", "cell": {"a": 12.506, "b": 5.884, "c": 7.391, "beta": 107.13}, "sites": [["Li", "4g", 0, 0.2194, 0], ["Ca", "2c", 0, 0, 0.5], ["Ca", "4i", 0.3132, 0, 0.1539], ["Ca", "4i", 0.3181, 0, 0.6587], ["F", "4i", 0.0032, 0, 0.8006], ["F", "4i", 0.4981, 0, 0.2001], ["F", "8j", 0.1557, 0.2502, 0.5727], ["F", "8j", 0.1712, 0.2641, 0.0919]]}}, "values": {"formation_energy_eV_per_atom": -3.951, "energy_above_hull_meV_per_atom": 67, "cohesive_energy_eV_per_atom": 5.22, "band_gap_eV": 7.27, "gap_is_direct": false, "least_direct_gap_eV": 7.29, "density_g_per_cm3": 2.95, "volume_Å3_per_atom": 13.11, "magnetic_order": "none", "dimensions_of_bonding": 3, "is_polar": false, "nearest_neighbours_Å": {"Li–F": 1.93, "Ca–F": 2.19}, "neighbours": {"Li": "6 F (2 at 1.93, 2 at 2.02 and 2 at 2.19 Å) [LiF₆ octahedron, uneven bonds, angles 84 to 98°]", "Ca1": "6 F (2 at 2.19 and 4 at 2.34 Å) [CaF₆ octahedron, angles 76 to 104°]", "Ca2 and Ca3": "7 F at 2.20 to 2.40 Å", "F1": "2 Li at 1.93 Å (82° apart) and 1 Ca at 2.19 Å", "F2": "2 Li at 2.19 Å and 2 Ca at 2.20 and 2.21 Å", "F3": "4 Ca (1 at 2.32, 1 at 2.34 and 2 at 2.40 Å)", "F4": "1 Li at 2.02 Å and 3 Ca (1 at 2.25, 1 at 2.28 and 1 at 2.31 Å)"}, "shortest_distances_of_other_pairs_Å": {"Li–Li": 2.54, "Li–Ca": 3.26, "Ca–Ca": 3.63}, "lowest_mixture_of_other_formulas": [{"formula": "CaF2", "space_group": "Fm-3m", "share_of_atoms": 0.789, "formation_energy_eV_per_atom": -4.245, "structure_is_from": "the Materials Project"}, {"formula": "LiF", "space_group": "Fm-3m", "share_of_atoms": 0.21, "formation_energy_eV_per_atom": -3.171, "structure_is_from": "the Materials Project"}], "energy_above_that_mixture_meV_per_atom": 67}, "notes_on_the_results": {"notes": ["Through its 6 F, Li shares edges with 2 Li and 4 Ca, and corners with 4 Ca. Through its 6 F, Ca1 shares edges with 2 Ca, and corners with 4 Li and 8 Ca (Ca–F–Ca 119 to 120°). Through its 7 F, Ca2 shares edges with 2 Li and 6 Ca, and corners with 2 Li and 3 Ca. Through its 7 F, Ca3 shares edges with 2 Li and 7 Ca, and corners with 3 Ca.", "No moments survive from a start with parallel spins.", "The band gap is indirect, from the zone-boundary point k = (1, 0, −0.5) to Γ. The least direct gap lies at Γ. Here k is in the reciprocal axes of the conventional cell."]}, "run_times": {"relaxation_and_ground_state": ["The learned potential PET-MAD, first guess at the structure, which DFT may not use (19 atoms): 10 s on 4 vCPUs (Intel Xeon).", "r²SCAN single point (19 atoms, 48 k-points, spin-polarised): 27 s on 4 vCPUs (Intel Xeon).", "r²SCAN single point (19 atoms, 180 k-points): 15 s on 16 vCPUs (Intel Xeon).", "r²SCAN relaxation (19 atoms, 48 k-points, 5 steps): 12 s on 16 vCPUs (Intel Xeon).", "r²SCAN single point with band energies (19 atoms, 48 k-points, bands at 107 k-points): 17 s on 16 vCPUs (Intel Xeon).", "r²SCAN single point with band energies (19 atoms, 48 k-points, bands at 21 k-points): 18 s on 4 vCPUs (Intel Xeon).", "Together these used 15 vCPU-minutes."]}}